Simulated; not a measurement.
{"formula": "FeNbO4", "space_group": "C2/m", "property": "surface energy and band edges", "of": {"face": "(0 1 0)", "termination": "FeNbO4, with FeNbO4 at 1.92 Å beneath it as cut"}, "method": {"name": "r²SCAN+U (U = 2.5 eV on Fe) on a slab, with HSE06 for the band edges that are marked so", "program": "dft", "known_error": "Magnets with a gap are untested, and on ten faces of other crystals ionisation energies were on average 0.8 eV too low in r²SCAN and 0.4 eV off in HSE06, and up to 1.7 and 1.1 too low. No slab in those tests had a U."}, "notes": ["The slab was started in the crystal's magnetic order, and no other was tried at the face.", "The band edges are the crystal's own, and leave out the face's states in the gap.", "The moments are sizes, for each element's outermost atoms, however deep those lie. Each is within a sphere whose radius is about 0.4 of its atom's shortest bond, so a change in that bond at the face changes the value by that alone.", "The cut breaks 5.0 Fe–O (1.99 to 2.00 Å) and 5.0 Nb–O (1.98 Å) bonds per nm², for the two new faces together.", "With a U, the d or f electrons at a face may have several states, and no other was sought.", "The slab is bare and stoichiometric. A learned potential (PET-OMat) chose its cut and starting positions, from which r²SCAN+U relaxed it, with its middle held. A reconstruction may have been missed.", "The remaining notes are on the crystal's structure and ground state.", "In our tests on oxides, the gap in r²SCAN with a U missed measured ones by 0.5 eV on average, and was about as often too wide as too narrow.", "r²SCAN+U can choose the wrong magnetic order, or give one to a crystal that really has none."], "caution": "Some of these results are doubtful; see the notes after them.", "values": {"surface_energy_J_per_m2": 0.92, "ionisation_energy_eV": 7.06, "electron_affinity_eV": 4.35, "ionisation_energy_hse06_eV": 7.79, "electron_affinity_hse06_eV": 4.1, "gap_at_face_eV": 2.5, "filled_surface_states_above_valence_top_eV": 0.21, "tensile_surface_stress_averaged_over_directions_N_per_m": 1.8, "outer_atoms_move_out_from_slab_middle_A": {"O": {"least": -0.04, "greatest": 0.33}, "Nb": -0.08, "Fe": -0.07}, "moment_within_spheres_of_topmost_atoms_μB": {"Fe": 3.87}, "their_moment_within_spheres_in_the_crystal_μB": {"Fe": 3.93}}, "structure": {"cell": {"a": 12.549, "b": 3.838, "c": 6.694, "beta": 107.55}, "sites": [["Fe", "4i", 0.1985, 0, 0.3103], ["Nb", "4i", 0.1032, 0, 0.7279], ["O", "4i", 0.054, 0, 0.3657], ["O", "4i", 0.137, 0, 0.0091], ["O", "4i", 0.2568, 0, 0.6472], ["O", "4i", 0.3651, 0, 0.2988]], "relaxed_in": "r²SCAN+U (U = 2.5 eV on Fe)", "starting_structure": "a calculated one from the Materials Project", "slab": {"atoms": 216, "thickness_A": 17.3, "surface_cell": {"a": 6.69, "b": 23.95, "gamma": 92.1}}}, "ground_state": {"method": "r²SCAN+U", "program": "dft", "energy_above_hull_meV_per_atom": 0, "magnetic_order": "antiferromagnetic"}, "notes_on_the_results": {"notes": ["The surface stress isn't converged with thickness: a thinner slab gives 1.5 N/m.", "Another cut of this face gives 0.93 J/m²."]}, "run_times": {"this_property": ["The learned potential PET-OMat, first guess at the structure, which DFT may not use (24 atoms): 9 s on 4 vCPUs (AMD EPYC).", "The learned potential PET-OMat, screening and relaxations of candidate slabs, 5 runs: from 11 s (at most 96 atoms) to 8.2 min (at most 96 atoms, 12 faces) on 16 vCPUs (AMD EPYC), summing to 17 min.", "r²SCAN+U relaxation in a fixed cell, 8 runs (spin-polarised, cell with vacuum): from 29 s (48 atoms, 9 k-points, 6 steps) to 8.8 min (216 atoms, 3 k-points, 6 steps) on 16 vCPUs, summing to 30 min.", "r²SCAN+U single point, 15 runs (spin-polarised): from 6 s (24 atoms, 48 k-points) to 5.5 min (216 atoms, 3 k-points, cell with vacuum) on 16 vCPUs, summing to 18 min.", "r²SCAN+U single point with band energies, 5 runs (spin-polarised): from 8 s (24 atoms, 24 k-points, bands at 1 k-point) to 4.7 min (216 atoms, 3 k-points, bands at 11 k-points, cell with vacuum) on 16 vCPUs, summing to 14 min.", "HSE06 single point with band energies (24 atoms, 24 k-points, bands at 4 k-points, spin-polarised): 64 s on 16 vCPUs (Intel Xeon).", "HSE06 single point, 4 runs (spin-polarised, cell with vacuum): from 56 s (48 atoms, 4 k-points) to 18 min (144 atoms, 2 k-points) on 16 vCPUs, summing to 34 min.", "Together these used 30 vCPU-hours.", "These runs were for 4 cuts of its faces together."]}}